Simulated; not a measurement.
{"film": "amorphous In–Ga–Zn oxide (In:Ga:Zn = 1:1:4)", "defect": "an oxygen vacancy", "method": "Plane-wave PAW DFT in VASP 6.6.1, with the potentials In_d, Ga_d_GW, Zn, O and H, at 450 eV, in a periodic amorphous cell of about 72 metal atoms, made self-consistent at the one k-point (¼, ¼, ¼). Each run begins with a rough one in PBEsol, which in a charged cell gives a BRMIX warning, as it starts from neutral atoms. Every run is a single point at a structure that r²SCAN relaxed in our DFT code, in a cell that a learned potential had quenched. A defect's structure is a minimum from a search about one site. It needn't be the lowest there, nor its charge the stable one. The cell has one defect for about 100 O, and a uniform background cancels any charge. Its O are matched to the perfect film's by the least movement, which also names any vacant site, and a distance from the defect is from the nearest of that site and its H. The O K edge is the absorption of X-rays by one O's 1s electron, in the dipole approximation, as the mean of three polarisations. The cell is made self-consistent, without spin, with a whole 1s electron or half of one taken from that O and from the cell, in the meta-GGA r²SCAN or LAK. With that density held, the empty levels are found at four special k-points. A line's energy is its level, plus the cost in total energy of the whole hole in the same functional, plus one constant for each method, which puts crystalline ZnO's highest peak at 537.6 eV, the median of seven published spectra, which span 1.1 eV. Lines are Gaussians, 1 eV wide at half height, and there are no vibrations or excitations of a second electron. Everything is for 528 to 548 eV. The edge is where the cross-section first reaches 0.25 Mb, the mean energy is weighted by it, and a peak is a maximum that stands out by 3% of the highest. An initial-state shift is the depth of r²SCAN's 1s level with no hole, less the mean in the perfect cell. For that, the levels of the half of the atoms that lie furthest from the defect are aligned with the perfect cell's. The O is the hydroxyl's, or at a vacancy the one within 4 Å whose level the vacancy changes most, up or down. It's compared with the O at the same site of the perfect film. A film's spectrum would be the mean over all its O. The initial-state shifts aren't corrected for the charged defect's periodic images or background. In, Ga and Zn count as bonded to O within 2.65, 2.35 and 2.5 Å, and to H within 2.45, 2.2 and 2.25, and H to O within 1.3.", "film's_making": "The film is modelled by 6 cubic, periodic and stoichiometric cells of 156 atoms, with no surface and no hydrogen of their own. A learned potential cooled each from a melt, at 10 K/ps from 1,900 to 700 K, at no pressure. 2 more of this film's cells were dropped for beginning to crystallise. r²SCAN relaxed the cells to zero pressure, though a cube keeps a shear stress of about 1 GPa, and aged them: it put a vacancy (neutral, and +2) or a proton at each O, or a hydride beside each metal atom, relaxed, undid that and relaxed again, and kept any form that was over 0.04 eV lower with no O–O or metal–metal bond. A wider search can still find lower ones. A sputtered or ALD film isn't made so, and its structure may differ.", "known_errors": "At three sites in r²SCAN with a whole hole, a 3×3×3 mesh in place of the four k-points changed the cross-section by 1% on average, and moved the edge and peaks by at most 0.1 eV, though a faint peak can come or go. No larger cell was tried, and no second code has repeated a spectrum.", "lab_check": "Six measured peaks of crystalline β-Ga₂O₃, In₂O₃ and Mg(OH)₂ were compared with our nearest ones. On the scale that we had fixed beforehand, from the highest peaks of ZnO and MgO, r²SCAN's with a whole hole were 1.0 eV off on average, or 30% of the peaks' spacing, which misses our bar of 15%. That matched different peaks of MgO, so after seeing the spectra we set the scale here on ZnO alone. On it the miss is 0.5 eV (15%) with a whole hole in either functional, which is no fresh test. Half a hole does as well on the oxides, but gives no separate first peak in the hydroxide. The heights weren't checked, and we found no measured spectrum of a film like these or of a defect.", "series": "O K edges: oxygen vacancies in amorphous In–Ga–Zn oxide (In:Ga:Zn = 1:1:4)", "cell": {"name": "cell 1, site 131", "atoms_with_no_defect": "In12 Ga12 Zn48 O84", "side_Å": 12.49, "film's_density_g/cm³": 5.7}, "charge": "+2", "metals_about_the_vacant_site_in_the_perfect_film": "GaZn3", "atoms_within_4_Å_of_the_defect_or_described_below,_by_their_numbers_in_this_cell,_xyz_in_Å": "the vacant site: 0.00 0.00 0.00; Zn 27: -0.71 0.88 1.42; O 120: -1.89 -0.28 0.51; O 115: 0.56 1.97 0.43; Zn 70: 1.78 -1.33 0.54; Zn 50: -1.17 -1.97 0.22; Ga 20: 0.55 1.73 -1.44; O 104: -0.34 0.44 -2.45; O 149: 0.44 -2.16 1.51; O 110: -0.66 -2.47 -1.53; O 126: 2.80 0.20 1.13; Ga 13: -0.23 -1.35 -2.88; O 89: -0.01 0.41 3.22; O 140: 2.39 1.86 -1.48; Zn 26: 1.90 0.55 2.90; O 112: -1.84 2.45 1.81; O 151: -0.91 2.97 -1.77; Zn 24: -0.37 -1.55 3.22; In 8: 2.75 2.32 0.58; O 97: 2.89 -2.19 -0.81; Zn 36: -1.65 3.34 0.00; Zn 67: -3.49 -0.67 1.46", "about_this_form": ["The film doesn't go back once this defect is undone, so its changes include a lasting rearrangement."], "O": "atom 120", "is": "the most changed O within 4 Å", "neighbours_(and_how_many_O_each_metal_has)": "Zn at 1.87 Å (4 O), Zn at 1.89 Å (4 O), Zn at 1.89 Å (5 O)", "from_the_defect_Å": 1.98, "in_the_perfect_film": "Zn at 1.87 Å (3 O), Zn at 2.02 Å (5 O), Zn at 2.06 Å (4 O), Zn at 2.14 Å (5 O)", "moved_from_there_Å": 1.4, "initial-state_shift_in_r²SCAN_eV": -0.69, "of_which_the_change_from_the_perfect_film_eV": -0.94, "absorption_in_the_perfect_film": {"cross-section_in_Mb_at_every_0.5_eV_from_528_eV": {"r²SCAN, whole hole": "0.00 0.00 0.00 0.00 0.00 0.03 0.10 0.21 0.39 0.65 0.85 0.92 0.91 0.81 0.73 0.74 0.80 0.80 0.72 0.68 0.70 0.72 0.72 0.69 0.56 0.47 0.43 0.39 0.38 0.38 0.39 0.40 0.44 0.47 0.47 0.45 0.41 0.36 0.34 0.33 0.33", "r²SCAN, half a hole": "0.00 0.00 0.00 0.00 0.01 0.05 0.12 0.24 0.44 0.64 0.79 0.94 0.96 0.87 0.80 0.85 0.91 0.88 0.85 0.85 0.86 0.87 0.92 0.89 0.74 0.63 0.53 0.49 0.48 0.46 0.46 0.49 0.53 0.56 0.56 0.51 0.45 0.43 0.42 0.40 0.39", "LAK, whole hole": "0.00 0.00 0.00 0.00 0.01 0.04 0.12 0.24 0.42 0.68 0.85 0.90 0.86 0.76 0.69 0.71 0.77 0.77 0.69 0.65 0.67 0.70 0.70 0.67 0.54 0.45 0.42 0.38 0.36 0.37 0.38 0.39 0.42 0.45 0.46 0.44 0.41 0.36 0.34 0.33 0.32"}, "peaks_in_eV_(and_Mb)": {"r²SCAN, whole hole": "533.7 (0.92), 536.2 (0.81), 538.8 (0.72), 544.7 (0.48)", "r²SCAN, half a hole": "533.8 (0.97), 536.0 (0.91), 539.1 (0.93), 544.8 (0.56)", "LAK, whole hole": "533.5 (0.90), 536.2 (0.78), 538.6 (0.70), 544.8 (0.46)"}, "edge_eV": {"r²SCAN, whole hole": 531.63, "r²SCAN, half a hole": 531.52, "LAK, whole hole": 531.53}, "mean_energy_eV": {"r²SCAN, whole hole": 538.54, "r²SCAN, half a hole": 538.74, "LAK, whole hole": 538.49}}, "absorption_with_the_defect": {"cross-section_in_Mb_at_every_0.5_eV_from_528_eV": {"r²SCAN, whole hole": "0.00 0.00 0.00 0.00 0.02 0.06 0.13 0.26 0.40 0.49 0.56 0.70 0.84 0.90 0.93 0.95 0.90 0.77 0.72 0.71 0.64 0.56 0.50 0.51 0.52 0.48 0.44 0.41 0.42 0.46 0.46 0.42 0.38 0.35 0.31 0.31 0.34 0.36 0.34 0.33 0.33", "r²SCAN, half a hole": "0.00 0.00 0.00 0.02 0.05 0.11 0.20 0.31 0.38 0.42 0.50 0.64 0.78 0.88 0.99 1.07 1.05 0.94 0.90 0.89 0.82 0.71 0.67 0.68 0.67 0.61 0.53 0.50 0.54 0.58 0.56 0.52 0.47 0.40 0.36 0.38 0.40 0.38 0.36 0.35 0.37", "LAK, whole hole": "0.00 0.00 0.00 0.01 0.03 0.07 0.15 0.29 0.44 0.50 0.56 0.72 0.85 0.89 0.91 0.91 0.85 0.75 0.70 0.69 0.62 0.54 0.49 0.49 0.49 0.46 0.42 0.40 0.40 0.44 0.45 0.40 0.36 0.33 0.30 0.29 0.33 0.35 0.33 0.32 0.32"}, "peaks_in_eV_(and_Mb)": {"r²SCAN, whole hole": "535.4 (0.96), 542.8 (0.47), 546.4 (0.36)", "r²SCAN, half a hole": "535.7 (1.08), 542.5 (0.59), 545.9 (0.40)", "LAK, whole hole": "535.3 (0.92), 542.8 (0.45), 546.4 (0.35)"}, "edge_eV": {"r²SCAN, whole hole": 531.48, "r²SCAN, half a hole": 531.22, "LAK, whole hole": 531.37}, "mean_energy_eV": {"r²SCAN, whole hole": 538.43, "r²SCAN, half a hole": 538.63, "LAK, whole hole": 538.32}}, "change_from_the_perfect_film_eV": {"edge": {"r²SCAN, whole hole": -0.16, "r²SCAN, half a hole": -0.3, "LAK, whole hole": -0.16}, "mean energy": {"r²SCAN, whole hole": -0.11, "r²SCAN, half a hole": -0.12, "LAK, whole hole": -0.18}}, "run_times": ["r²SCAN ground state, with core levels and field gradients, in VASP, 2 runs (155 to 156 atoms): 545 to 739 s each on 16 vCPUs (AMD EPYC, Intel Xeon).", "r²SCAN single point with a core hole, and its absorption at that density, in VASP, 2 runs (155 to 156 atoms): 1,178 to 1,949 s each on 16 vCPUs (AMD EPYC).", "r²SCAN single point with half a core hole, and its absorption at that density, in VASP, 2 runs (155 to 156 atoms): 1,473 to 2,073 s each on 16 vCPUs (AMD EPYC, Intel Xeon).", "LAK single point with a core hole, and its absorption at that density, in VASP, 2 runs (155 to 156 atoms): 1,659 to 2,653 s each on 16 vCPUs (AMD EPYC, Intel Xeon).", "LAK ground state, with core levels and field gradients, in VASP, 2 runs (155 to 156 atoms): 659 to 929 s each on 16 vCPUs (Intel Xeon)."]}